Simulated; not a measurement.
{"material": "amorphous SiO₂/largely crystalline HfO₂ with an oxide layer of 75% Ac and 25% Y", "family": "dipole layers between amorphous silica and largely crystalline hafnia", "design": {"dopant": "Y", "codopant": "Ac", "share": 75}, "added_cations_1e14_per_cm2": {"Ac": 5.44, "Y": 1.81}, "method": "Learned potentials made this structure. NEP89 quenched the two films, and PET-MAD relaxed them, and then, with every mass set to 25 u, melted the middle of the stack at 5000 K, held it at 3200 K for 4.5 ps, cooled it to 1400 K in 9 ps and then to 100 K, and relaxed it. r²SCAN at 500 eV (PAW, Γ point, dipole correction) then relaxed it for up to 12 steps, towards 0.12 eV/Å. Atoms tagged 0 stayed where the potentials put them, and those tagged 2 moved as one body. The undoped stacks' and crystalline oxides' values were calculated beforehand in the DFT code, with the same PAW files. A threshold shift is the vacuum step of a blank, which is the same stack with a layer of HfO₂, less this stack's.", "check_against_measurements": "This method missed its check: for six elements, differences between mean shifts were 0.32 V off, where 0.25 was allowed and predicting no change gives 0.44. That supports a large change's direction, and not its size. The other quantities are unchecked. No measured shift was compared for Ac. Measured with Y alone, in other stacks: −0.14 V for 0.1 nm of its oxide, and −0.22 V for 0.7 nm (Zheng et al., IEEE Transactions on Electron Devices, 2022).", "limits": "There is no silicon channel, gate metal or fixed charge, and the layer was put at the interface by hand. The potentials have no explicit long-range electrostatics. PET-MAD's energies favour large dipoles more than r²SCAN's do, so it probably exaggerates differences between layers. The slab's free faces can set its gap. The melt's height is fixed by an assumed volume for each oxide, which the added thickness mostly repeats.", "note": "This is one small glass. Its step scatters from glass to glass by 0.6 to 1.2 V, depending on the layer, so only the mean of many is a prediction. A state's shares are as the DFT code divides it among the atoms, and another division would give other shares.", "zero_of_the_shifts": "The blank only adds HfO₂ to HfO₂, which should shift nothing, yet its vacuum step lies 0.26 ± 0.05 V from that of the stack with no layer, for an unknown cause. So the zero of these shifts is unsure by about that much, and those from the blank were mostly more negative than the measured ones.", "threshold_shift_of_all_cells_V": {"mean": -0.555, "standard_error": 0.07, "cells": 128, "mean_from_the_stack_with_no_layer": -0.291}, "r2SCAN": {"vacuum_step_hafnia_less_silica_eV": 1.712, "slab_gap_eV": 2.308, "highest_filled_state_shares": {"O": 0.95, "Si": 0.0, "Hf": 0.05, "Y": 0.0, "Ac": 0.0}, "lowest_empty_state_shares": {"O": 0.63, "Si": 0.37, "Hf": 0.0, "Y": 0.0, "Ac": 0.0}, "threshold_shift_V": -3.32, "largest_force_left_eV_per_angstrom": 0.098, "dopants": {"Ac": {"effective_coordination_number": 5.88, "oxygen_bond_angstrom": 2.527, "share_of_its_oxygens_on_Si": 0.39, "share_of_its_oxygens_on_Hf": 0.73}, "Y": {"effective_coordination_number": 4.97, "oxygen_bond_angstrom": 2.225, "share_of_its_oxygens_on_Si": 0.8, "share_of_its_oxygens_on_Hf": 0.2}}, "Si_O_Si_bridges": 38, "oxygens_on_one_Si": 18, "O_O_bonds": 0}, "structure_from_the_learned_potentials": {"cell_angstrom": [10.5, 10.5, 30.0], "elements": "O O O Si O Si O Si O O O Si Si O Si O Si O O Si O O O Si Si O O O Si Si O Si O Si O Si O Si O Si O O Si O Si O O O O Si O O O O O O O O O O Si O Si O Si O O O O O Si O Hf Hf O Hf O O O O O O Hf O Hf Hf O Hf O Hf O O O O O Hf Hf Hf O O Hf O Hf O O O O Hf Hf O O O Hf O O O Hf O O Hf O O O Hf O O O O O O Hf O Hf O O O Hf O O Hf O O Hf O Y O Ac O O O O O O Ac Y O O Ac O O Ac Ac O Ac", "tags": "11101001101000111110100100000011100101010110010010110101001111001000111022211212212212111122111211121212112121212212112221222121211121221212122111111111111111111111", "positions_angstrom": [[2.491, 5.937, 10.079], [6.736, 8.672, 13.953], [4.644, 0.22, 9.906], [3.048, 6.274, 8.592], [4.626, 6.35, 13.158], [3.704, 4.766, 6.127], [3.866, 1.414, 7.638], [8.681, 1.739, 11.532], [8.375, 8.289, 11.869], [5.513, 8.206, 5.512], [6.534, 5.314, 11.961], [8.765, 9.824, 6.445], [5.03, 0.634, 8.454], [2.208, 0.648, 5.689], [9.873, 8.54, 11.336], [4.13, 9.16, 11.959], [5.603, 8.021, 8.7], [5.912, 4.242, 14.343], [0.798, 1.389, 9.23], [8.962, 6.721, 6.636], [1.64, 5.837, 12.606], [8.94, 5.704, 7.916], [10.147, 10.12, 5.601], [1.36, 6.246, 11.146], [7.987, 1.631, 8.432], [7.657, 6.452, 5.666], [0.04, 3.918, 9.073], [5.44, 9.821, 7.563], [5.764, 9.775, 5.956], [8.961, 4.293, 8.713], [1.917, 2.983, 13.326], [3.581, 10.342, 11.058], [2.206, 9.927, 10.252], [3.611, 1.467, 6.037], [2.461, 5.691, 5.524], [3.987, 5.963, 17.083], [8.666, 0.412, 7.635], [5.292, 4.855, 13.024], [1.766, 6.825, 7.771], [0.923, 10.267, 9.284], [6.324, 6.992, 7.71], [8.184, 4.546, 10.095], [2.914, 2.93, 12.067], [6.371, 1.542, 8.505], [6.106, 6.777, 6.104], [8.425, 1.459, 9.96], [8.414, 3.063, 7.783], [5.112, 5.533, 5.701], [10.174, 9.552, 10.057], [1.471, 6.856, 6.162], [6.327, 8.479, 9.969], [9.467, 5.745, 16.742], [4.819, 0.511, 5.361], [4.239, 3.843, 12.222], [8.879, 8.308, 7.041], [3.279, 1.28, 11.862], [3.632, 4.993, 7.748], [3.628, 3.132, 5.715], [0.145, 7.151, 10.735], [10.237, 2.366, 11.431], [10.198, 7.095, 16.132], [9.105, 7.969, 15.306], [1.202, 9.896, 6.107], [1.726, 8.403, 5.628], [7.958, 4.5, 11.727], [1.096, 9.805, 7.712], [4.09, 7.516, 8.791], [7.354, 10.024, 5.628], [7.692, 2.915, 12.044], [2.05, 3.288, 10.697], [0.637, 2.749, 10.093], [10.402, 6.494, 5.894], [4.13, 9.398, 24.205], [9.387, 9.393, 24.218], [5.277, 0.645, 24.639], [3.185, 9.285, 20.597], [1.769, 4.021, 20.968], [0.351, 2.393, 22.821], [9.854, 9.864, 20.062], [5.602, 5.897, 22.82], [5.273, 4.148, 24.635], [2.443, 9.157, 14.488], [4.126, 5.895, 24.205], [8.133, 2.394, 22.634], [5.669, 0.603, 18.575], [1.468, 0.645, 23.103], [7.45, 1.708, 18.205], [10.086, 4.491, 18.293], [6.696, 7.867, 21.085], [7.957, 2.547, 20.141], [0.354, 9.395, 22.822], [8.128, 5.897, 22.634], [5.605, 5.962, 17.477], [6.824, 3.894, 20.995], [4.145, 4.347, 20.186], [1.463, 7.644, 23.099], [9.019, 1.055, 16.478], [3.188, 2.623, 20.58], [4.768, 2.283, 17.66], [2.837, 0.65, 24.578], [0.56, 0.885, 19.463], [0.03, 7.64, 24.633], [2.614, 5.853, 20.32], [5.272, 7.646, 24.636], [3.822, 7.27, 16.108], [4.311, 0.474, 20.079], [8.091, 0.646, 24.596], [0.179, 7.945, 19.364], [4.127, 2.395, 24.207], [2.239, 2.125, 18.853], [2.876, 5.892, 22.616], [6.909, 9.444, 18.626], [1.464, 4.143, 23.1], [2.882, 9.406, 22.618], [1.828, 0.75, 21.04], [5.608, 9.398, 22.826], [2.789, 2.833, 17.018], [0.871, 6.492, 15.161], [2.833, 4.146, 24.574], [9.385, 2.391, 24.217], [0.348, 5.892, 22.817], [0.919, 3.729, 16.995], [8.088, 7.646, 24.591], [6.718, 4.146, 23.116], [0.03, 4.142, 24.635], [2.427, 1.401, 15.772], [2.88, 2.393, 22.617], [7.096, 0.739, 20.699], [2.834, 7.647, 24.568], [4.791, 9.955, 17.204], [7.898, 9.253, 20.378], [1.529, 7.667, 20.947], [9.382, 5.891, 24.216], [7.641, 10.363, 15.717], [8.087, 4.144, 24.59], [8.137, 9.403, 22.635], [8.625, 9.455, 13.891], [0.034, 0.642, 24.638], [9.932, 2.602, 19.611], [6.722, 0.646, 23.12], [8.093, 4.27, 18.719], [5.607, 2.396, 22.827], [6.717, 7.646, 23.117], [3.016, 6.083, 18.349], [6.073, 7.872, 12.107], [1.825, 9.467, 19.12], [6.536, 3.692, 16.586], [0.567, 5.858, 19.341], [4.026, 7.513, 20.368], [0.384, 7.976, 17.324], [8.82, 2.909, 15.836], [9.984, 0.299, 14.878], [3.706, 4.545, 16.312], [6.44, 8.393, 16.388], [2.773, 7.135, 14.137], [0.073, 9.034, 12.712], [8.774, 7.567, 19.505], [1.373, 0.477, 13.556], [9.162, 5.003, 12.632], [8.599, 0.511, 12.52], [6.298, 5.921, 19.932], [2.449, 9.619, 16.779], [0.132, 0.558, 17.549], [0.002, 4.267, 14.462]]}, "structure_after_r2SCAN": {"cell_angstrom": [10.5, 10.5, 30.0], "elements": "O O O Si O Si O Si O O O Si Si O Si O Si O O Si O O O Si Si O O O Si Si O Si O Si O Si O Si O Si O O Si O Si O O O O Si O O O O O O O O O O Si O Si O Si O O O O O Si O Hf Hf O Hf O O O O O O Hf O Hf Hf O Hf O Hf O O O O O Hf Hf Hf O O Hf O Hf O O O O Hf Hf O O O Hf O O O Hf O O Hf O O O Hf O O O O O O Hf O Hf O O O Hf O O Hf O O Hf O Y O Ac O O O O O O Ac Y O O Ac O O Ac Ac O Ac", "tags": "11101001101000111110100100000011100101010110010010110101001111001000111022211212212212111122111211121212112121212212112221222121211121221212122111111111111111111111", "positions_angstrom": [[2.491, 5.932, 10.061], [6.742, 8.673, 13.9], [4.64, 0.183, 9.877], [3.048, 6.274, 8.592], [4.61, 6.343, 13.025], [3.704, 4.766, 6.127], [3.866, 1.414, 7.638], [8.688, 1.757, 11.525], [8.368, 8.254, 11.784], [5.513, 8.206, 5.512], [6.56, 5.351, 11.882], [8.765, 9.824, 6.445], [5.03, 0.634, 8.454], [2.208, 0.648, 5.689], [9.861, 8.543, 11.302], [4.123, 9.122, 11.897], [5.606, 8.009, 8.717], [5.929, 4.252, 14.213], [0.77, 1.391, 9.18], [8.962, 6.721, 6.636], [1.657, 5.809, 12.566], [8.94, 5.704, 7.916], [10.147, 10.12, 5.601], [1.354, 6.256, 11.132], [7.987, 1.631, 8.432], [7.657, 6.452, 5.666], [0.04, 3.918, 9.073], [5.44, 9.821, 7.563], [5.764, 9.775, 5.956], [8.961, 4.293, 8.713], [1.992, 3.015, 13.242], [3.58, 10.327, 11.041], [2.191, 9.949, 10.234], [3.611, 1.467, 6.037], [2.461, 5.691, 5.524], [4.039, 5.946, 16.97], [8.666, 0.412, 7.635], [5.301, 4.867, 12.906], [1.766, 6.825, 7.771], [0.904, 10.274, 9.283], [6.324, 6.992, 7.71], [8.15, 4.552, 10.051], [2.97, 2.928, 11.986], [6.371, 1.542, 8.505], [6.106, 6.777, 6.104], [8.433, 1.488, 9.946], [8.414, 3.063, 7.783], [5.112, 5.533, 5.701], [10.146, 9.551, 10.002], [1.471, 6.856, 6.162], [6.36, 8.504, 9.94], [9.525, 5.725, 16.648], [4.819, 0.511, 5.361], [4.302, 3.837, 12.053], [8.879, 8.308, 7.041], [3.335, 1.278, 11.806], [3.632, 4.993, 7.748], [3.628, 3.132, 5.715], [0.17, 7.174, 10.681], [10.259, 2.361, 11.412], [10.219, 7.1, 16.06], [9.106, 7.944, 15.23], [1.202, 9.896, 6.107], [1.726, 8.403, 5.628], [7.984, 4.537, 11.695], [1.096, 9.805, 7.712], [4.09, 7.516, 8.791], [7.354, 10.024, 5.628], [7.726, 2.954, 12.024], [2.096, 3.245, 10.604], [0.649, 2.74, 10.075], [10.402, 6.494, 5.894], [4.2, 9.414, 24.092], [9.457, 9.41, 24.104], [5.347, 0.662, 24.526], [3.24, 9.295, 20.486], [1.817, 4.031, 20.848], [0.421, 2.41, 22.708], [9.907, 9.886, 19.972], [5.672, 5.913, 22.707], [5.343, 4.164, 24.522], [2.485, 9.159, 14.386], [4.196, 5.911, 24.092], [8.203, 2.41, 22.521], [5.722, 0.611, 18.496], [1.538, 0.662, 22.99], [7.517, 1.702, 18.061], [10.152, 4.486, 18.219], [6.736, 7.916, 20.984], [8.02, 2.576, 20.021], [0.424, 9.411, 22.709], [8.198, 5.913, 22.521], [5.657, 5.958, 17.353], [6.879, 3.89, 20.892], [4.195, 4.357, 20.093], [1.533, 7.66, 22.986], [9.022, 1.065, 16.431], [3.243, 2.639, 20.472], [4.819, 2.295, 17.595], [2.907, 0.666, 24.465], [0.62, 0.892, 19.366], [0.1, 7.656, 24.52], [2.673, 5.86, 20.206], [5.342, 7.662, 24.523], [3.864, 7.264, 16.011], [4.37, 0.476, 19.996], [8.161, 0.662, 24.483], [0.223, 7.96, 19.286], [4.197, 2.411, 24.094], [2.294, 2.115, 18.742], [2.946, 5.908, 22.503], [6.984, 9.466, 18.518], [1.534, 4.16, 22.987], [2.952, 9.422, 22.504], [1.885, 0.769, 20.935], [5.678, 9.414, 22.713], [2.857, 2.838, 16.929], [0.897, 6.533, 15.08], [2.903, 4.163, 24.46], [9.455, 2.407, 24.104], [0.418, 5.908, 22.704], [0.984, 3.74, 16.91], [8.158, 7.662, 24.478], [6.788, 4.162, 23.003], [0.1, 4.158, 24.522], [2.486, 1.417, 15.686], [2.95, 2.409, 22.504], [7.148, 0.768, 20.573], [2.904, 7.664, 24.455], [4.807, 9.96, 17.173], [7.958, 9.277, 20.272], [1.592, 7.681, 20.847], [9.452, 5.908, 24.103], [7.671, 10.363, 15.62], [8.157, 4.161, 24.477], [8.207, 9.419, 22.522], [8.639, 9.477, 13.901], [0.104, 0.659, 24.524], [9.998, 2.616, 19.518], [6.792, 0.663, 23.007], [8.152, 4.27, 18.615], [5.677, 2.412, 22.714], [6.787, 7.663, 23.004], [3.065, 6.034, 18.233], [6.096, 7.879, 12.1], [1.851, 9.487, 19.033], [6.574, 3.704, 16.487], [0.616, 5.877, 19.233], [4.072, 7.534, 20.21], [0.379, 8.002, 17.244], [8.867, 2.902, 15.74], [10.003, 0.307, 14.815], [3.758, 4.539, 16.182], [6.426, 8.37, 16.344], [2.789, 7.148, 14.08], [0.075, 9.06, 12.646], [8.827, 7.573, 19.446], [1.417, 0.515, 13.53], [9.214, 5.068, 12.53], [8.562, 0.506, 12.461], [6.386, 5.943, 19.841], [2.459, 9.634, 16.709], [0.15, 0.577, 17.462], [0.054, 4.282, 14.451]]}, "run_times": ["melt and quench of 2 cells with the learned potential PET-MAD, 64 runs (164 atoms): 2,298 to 8,428 s each on 4 vCPUs (AMD EPYC, Intel Xeon).", "r²SCAN relaxation, 128 runs (164 atoms): 363 to 3,059 s each on 16 vCPUs (AMD EPYC, Intel Xeon).", "HSE06 single point, 4 runs (164 atoms): 1,008 to 1,417 s each on 16 vCPUs (AMD EPYC, Intel Xeon)."]}